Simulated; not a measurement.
{"fragment": "Al(iPr-amd)Cl", "formula": "AlC8H17N2Cl", "abbreviations": {"iPr-amd": "N,N'-diisopropylacetamidinate, C8H17N2"}, "face": "NiAl(110)", "about": "Part of a network of reactions for the thermal atomic layer deposition of NiAl on itself. The slab was cut from the crystal at rev-vdW-DF2's lattice (a = 2.881 Å), and is 6.2 Å thick, with its lowest 50% of atoms held and Al and Ni outermost. In rev-vdW-DF2 it had the lowest surface energy of 8 endings of 5 low-index faces that aren't polar, each in its smallest cell, at chemical potentials midway between those of the film's equilibria with its two neighbouring solids. In rev-vdW-DF2's tests of this slab with Cl, CO and an adatom, a finer k-mesh than the energies' moved an energy of adsorption by up to 0.02 eV (1.2%), a wider cell (where the site was the same) by 0.01 eV (1.1%), and more held layers by 0.04 eV (2.9%), where the percentages are of those energies' mean size.", "method": "Plane-wave PAW DFT. rev-vdW-DF2 made the structures and vibrations, from starts that learned potentials proposed, and r²SCAN+rVV10, optB88-vdW and RPBE are single points on those structures. optB88-vdW is close kin to rev-vdW-DF2, so their agreement shows little, and RPBE has no dispersion, so it binds large fragments too weakly. A star marks what is adsorbed. Each fragment is alone in its cell on a clean face, where a film that grows is crowded and rough. Energies are electronic, with no zero-point energy unless they say so. The slab is Al56Ni56, with its lowest 56 atoms held, in a cell of 1.64 nm² by 25 Å, with a dipole correction. Its k-mesh is 2×2 shifted for structures and 3×3 for energies, which are extrapolated from a Gaussian smearing of 0.2 eV. Each energy had a search for lower electronic states. rev-vdW-DF2's also tested for a magnet, and the other methods have spin only where it found one. Free molecules and solids were relaxed in rev-vdW-DF2 too, in cells and meshes of their own, and each method has one cutoff for them and the slab. Atoms count as bonded within 1.22 times the sum of their covalent radii plus 0.1 Å, and hollows of different stacking aren't told apart. Wavenumbers are with the slab held still, so by the reduced mass the stretch of a bond to one of its atoms is too low, by up to about half where that atom is much the lighter.", "search": "The learned potential PET-MAD relaxed 112 starts, which were made by docking it at random sites. It then tried 96 changes to the lowest. Another learned potential relaxed 144 more starts. DFT relaxed 4 of the proposed structures.", "known_errors": ["Against 9 binding energies of H, O and small molecules on Ru, Rh and Ir, derived from measurements, the mean absolute error was 0.33 eV (29% of the mean size) in rev-vdW-DF2, 0.49 (43%) in r²SCAN+rVV10, 0.33 (29%) in optB88-vdW and 0.29 (25%) in RPBE. In rev-vdW-DF2, all of them were too strong. RPBE's error is mostly that of NH₃ and two alkanes, which it binds too weakly or not at all. In rev-vdW-DF2, 7 differences between them of over 0.2 eV (0.61 on average) were 25% off, and 100% had the right sign. So rev-vdW-DF2 missed our pass mark (0.2 eV and 25%, with differences under 50% off and 85% right in sign). Trends between faces are barely tested. No measured case had a halogen, a precursor or a large ligand, or was on Mo or a compound.", "In all 26 whole reactions that were checked against tabulated enthalpies (of metal halides, carbonyls and RuO₄), all four methods put the way from the gaseous precursor to the film too far uphill, by a mean 1.6 to 1.9 eV a molecule (47% to 57% of the mean size). Their spread doesn't show this error, and how it's shared among the steps is unknown.", "A random 75 early fragments were searched again, about three times as hard and from another seed. In rev-vdW-DF2 that found a state over 0.1 eV lower (3% of a mean formation energy) in 6 of them, by at most 0.8 eV. The larger ones among them had had about 50 to 65 starts on PET-MAD, where later ones have 112."], "first_starts_that_became_something_else_on_PET-MAD": {"Al(iPr-amd)* + Cl*": 2}, "formation_energy_eV": {"reaction": "Al(solid) + 8 CH4(g) + 2 NH3(g) + HCl(g) → Al(iPr-amd)Cl* + 11 H2(g)", "rev-vdW-DF2": 2.85, "r²SCAN+rVV10": 3.53, "optB88-vdW": 2.44, "RPBE": 6.0, "range": "3.56 eV, 96% of their mean size (1.09 eV without RPBE)", "signs": "agree"}, "in_rev-vdW-DF2": {"bonded": "Al to 2 Al and 1 Ni; Cl to 1 Al", "bonds_to_the_slab_Å": {"Al1–Ni(s)": [2.35], "Al1–Al(s)": [3.01, 3.01], "Cl29–Al(s)": [2.57]}, "own_bonds_Å": {"Al1–C6": 2.36, "C2–C6": 1.5, "Al1–N7": 1.94, "C6–N7": 1.34, "N7–C8": 1.46, "C8–C10": 1.53, "C8–C14": 1.53, "Al1–N18": 1.93, "C6–N18": 1.34, "N18–C19": 1.46, "C19–C21": 1.53, "C19–C25": 1.53, "Al1–Cl29": 2.27}, "bader_charge_e": 0.41, "bader_charges_e": {"Al1": 2.15, "C2": 0.02, "C6": 0.97, "N7": -1.35, "C8": 0.39, "C10": 0.02, "C14": 0.02, "N18": -1.37, "C19": 0.38, "C21": 0.01, "C25": 0.02, "Cl29": -0.85}, "work_function_eV": {"clean": 4.87, "with_it": 3.98}, "d_band_centre_of_the_bonded_atoms_when_clean_eV": -1.54, "largest_move_of_a_slab_atom_Å": 0.13, "wavenumbers_cm-1": "16 29 35 54 60 72 77 85 87 115 121 142 165 173 204 209 223 237 245 263 275 302 362 375 383 406 441 457 493 545 575 673 796 823 864 900 900 919 923 929 1002 1012 1070 1111 1116 1125 1148 1160 1238 1298 1300 1315 1330 1345 1346 1353 1366 1367 1403 1422 1427 1428 1432 1436 1441 1448 1450 1453 1476 1478 2837 2877 2923 2932 2936 2941 2965 2993 2999 3001 3004 3011 3016 3017 3019 3032 3063", "poses_and_their_eV_above_it_on_the_structures_mesh": [["Al to 2 Al and 1 Ni; Cl to 1 Al", 0.0], ["Al to 2 Al and 1 Ni; N to 1 Al", 0.04], ["Al to 1 Al and 1 Ni; Cl to 1 Al", 0.05]], "structure_Å": "Al1 0.00 0.00 2.09; C2 -1.20 1.87 5.24; H3 -1.70 2.80 4.95; H4 -1.93 1.27 5.81; H5 -0.36 2.11 5.90; C6 -0.74 1.14 4.02; N7 0.52 1.13 3.57; C8 1.64 1.84 4.19; H9 1.56 1.71 5.29; C10 2.94 1.20 3.74; H11 3.80 1.68 4.24; H12 3.08 1.33 2.65; H13 2.96 0.12 3.96; C14 1.61 3.34 3.88; H15 2.44 3.86 4.38; H16 1.72 3.50 2.79; H17 0.67 3.81 4.19; N18 -1.53 0.42 3.20; C19 -2.90 -0.02 3.41; H20 -3.18 -0.49 2.45; C21 -3.90 1.11 3.64; H22 -3.76 1.91 2.90; H23 -3.83 1.55 4.65; H24 -4.93 0.72 3.52; C25 -2.99 -1.13 4.46; H26 -4.02 -1.54 4.49; H27 -2.30 -1.95 4.22; H28 -2.75 -0.76 5.47; Cl29 0.64 -2.09 2.68; Al(s) 0.66 -2.18 0.12; Al(s) -1.75 1.22 -0.04; Ni(s) 0.58 0.34 -0.16"}, "run_times": ["a search for a fragment's poses with the learned potential PET-MAD (141 atoms): 1,215 s on 16 vCPUs (AMD EPYC).", "relaxations with a learned potential, and not DFT (141 atoms): 32 s on one shared H100.", "rev-vdW-DF2 relaxation of a slab, 5 runs (112 to 141 atoms): 39 to 1,122 s each on 16 vCPUs (AMD EPYC, Intel Xeon).", "rev-vdW-DF2 single point on a slab, with a search for lower electronic states, 4 runs (112 to 141 atoms): 30 to 445 s each on 16 vCPUs (AMD EPYC).", "r²SCAN+rVV10 single point on a slab, with a search for lower electronic states, 2 runs (112 to 141 atoms): 181 to 284 s each on 16 vCPUs (AMD EPYC).", "optB88-vdW single point on a slab, with a search for lower electronic states, 2 runs (112 to 141 atoms): 49 to 105 s each on 16 vCPUs (AMD EPYC, Intel Xeon).", "RPBE single point on a slab, with a search for lower electronic states, 2 runs (112 to 141 atoms): 39 to 64 s each on 16 vCPUs (AMD EPYC).", "rev-vdW-DF2 force constants of an adsorbate by finite differences in the DFT code, 5 runs (141 atoms): 922 to 2,265 s each on 16 vCPUs (AMD EPYC, Intel Xeon)."]}